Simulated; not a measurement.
{"film": "amorphous In–Ga–Zn oxide (In:Ga:Zn = 1:3:2)", "defect": "an oxygen vacancy", "method": "Plane-wave PAW DFT in VASP 6.6.1, with the potentials In_d, Ga_d_GW, Zn, O and H, at 450 eV, in a periodic amorphous cell of about 72 metal atoms, made self-consistent at the one k-point (¼, ¼, ¼). Each run begins with a rough one in PBEsol, which in a charged cell gives a BRMIX warning, as it starts from neutral atoms. Every run is a single point at a structure that r²SCAN relaxed in our DFT code, in a cell that a learned potential had quenched. A defect's structure is a minimum from a search about one site. It needn't be the lowest there, nor its charge the stable one. The cell has one defect for about 100 O, and a uniform background cancels any charge. Its O are matched to the perfect film's by the least movement, which also names any vacant site, and a distance from the defect is from the nearest of that site and its H. The O K edge is the absorption of X-rays by one O's 1s electron, in the dipole approximation, as the mean of three polarisations. The cell is made self-consistent, without spin, with a whole 1s electron or half of one taken from that O and from the cell, in the meta-GGA r²SCAN or LAK. With that density held, the empty levels are found at four special k-points. A line's energy is its level, plus the cost in total energy of the whole hole in the same functional, plus one constant for each method, which puts crystalline ZnO's highest peak at 537.6 eV, the median of seven published spectra, which span 1.1 eV. Lines are Gaussians, 1 eV wide at half height, and there are no vibrations or excitations of a second electron. Everything is for 528 to 548 eV. The edge is where the cross-section first reaches 0.25 Mb, the mean energy is weighted by it, and a peak is a maximum that stands out by 3% of the highest. An initial-state shift is the depth of r²SCAN's 1s level with no hole, less the mean in the perfect cell. For that, the levels of the half of the atoms that lie furthest from the defect are aligned with the perfect cell's. The O is the hydroxyl's, or at a vacancy the one within 4 Å whose level the vacancy changes most, up or down. It's compared with the O at the same site of the perfect film. A film's spectrum would be the mean over all its O. In, Ga and Zn count as bonded to O within 2.65, 2.35 and 2.5 Å, and to H within 2.45, 2.2 and 2.25, and H to O within 1.3.", "film's_making": "The film is modelled by 8 cubic, periodic and stoichiometric cells of 168 atoms, with no surface and no hydrogen of their own. A learned potential cooled each from a melt, at 10 K/ps from 1,900 to 700 K, at no pressure. r²SCAN relaxed the cells to zero pressure, though a cube keeps a shear stress of about 1 GPa, and aged them: it put a vacancy (neutral, and +2) or a proton at each O, or a hydride beside each metal atom, relaxed, undid that and relaxed again, and kept any form that was over 0.04 eV lower with no O–O or metal–metal bond. A wider search can still find lower ones. A sputtered or ALD film isn't made so, and its structure may differ.", "known_errors": "At three sites in r²SCAN with a whole hole, a 3×3×3 mesh in place of the four k-points changed the cross-section by 1% on average, and moved the edge and peaks by at most 0.1 eV, though a faint peak can come or go. No larger cell was tried, and no second code has repeated a spectrum.", "lab_check": "Six measured peaks of crystalline β-Ga₂O₃, In₂O₃ and Mg(OH)₂ were compared with our nearest ones. On the scale that we had fixed beforehand, from the highest peaks of ZnO and MgO, r²SCAN's with a whole hole were 1.0 eV off on average, or 30% of the peaks' spacing, which misses our bar of 15%. That matched different peaks of MgO, so after seeing the spectra we set the scale here on ZnO alone. On it the miss is 0.5 eV (15%) with a whole hole in either functional, which is no fresh test. Half a hole does as well on the oxides, but gives no separate first peak in the hydroxide. The heights weren't checked, and we found no measured spectrum of a film like these or of a defect.", "series": "O K edges: oxygen vacancies in amorphous In–Ga–Zn oxide (In:Ga:Zn = 1:3:2)", "cell": {"name": "cell 2, site 167", "atoms_with_no_defect": "In12 Ga36 Zn24 O96", "side_Å": 12.81, "film's_density_g/cm³": 5.48}, "charge": "0", "metals_about_the_vacant_site_in_the_perfect_film": "InGaZn", "atoms_within_4_Å_of_the_defect_or_described_below,_by_their_numbers_in_this_cell,_xyz_in_Å": "the vacant site: 0.00 0.00 0.00; Zn 64: 0.97 -1.00 -0.90; In 4: 1.58 0.94 0.89; Ga 40: -2.47 0.78 0.11; O 152: -1.40 2.17 0.76; O 132: 0.40 0.45 2.67; O 101: -2.40 0.64 -1.73; O 162: -2.88 -1.04 0.29; O 96: 1.87 -2.46 0.07; Zn 52: 0.04 -1.41 2.91; O 148: 0.42 -2.02 -2.56; O 110: -0.40 2.77 -1.94; Ga 18: -0.48 3.52 -0.25; O 111: 1.26 3.33 0.46; O 137: -1.38 -2.59 2.24; O 145: 3.39 1.81 -0.07; O 128: 3.33 -0.64 1.83; Ga 28: 3.50 -1.62 0.25; O 86: -0.87 -3.74 -0.65; Ga 33: -2.92 -1.64 2.03; Ga 44: -2.13 2.35 -2.33; O 117: -2.78 0.01 2.80", "about_this_form": ["The perfect film here is a lower form of the cell, to which the search for this defect led."], "O": "atom 86", "is": "the most changed O within 4 Å", "neighbours_(and_how_many_O_each_metal_has)": "Ga at 1.82 Å (4 O), Ga at 1.83 Å (4 O), Zn at 2.06 Å (4 O)", "from_the_defect_Å": 3.9, "in_the_perfect_film": "Ga at 1.86 Å (4 O), Ga at 1.87 Å (4 O), Zn at 2.16 Å (4 O), Zn at 2.33 Å (4 O)", "moved_from_there_Å": 0.17, "initial-state_shift_in_r²SCAN_eV": -0.16, "of_which_the_change_from_the_perfect_film_eV": -0.46, "absorption_in_the_perfect_film": {"cross-section_in_Mb_at_every_0.5_eV_from_528_eV": {"r²SCAN, whole hole": "0.00 0.00 0.00 0.00 0.00 0.00 0.00 0.03 0.08 0.18 0.36 0.65 1.04 1.28 1.19 1.02 0.92 1.00 1.13 1.13 0.95 0.71 0.53 0.46 0.47 0.49 0.46 0.42 0.40 0.37 0.33 0.31 0.31 0.31 0.34 0.38 0.37 0.33 0.32 0.33 0.33", "r²SCAN, half a hole": "0.00 0.00 0.00 0.00 0.00 0.00 0.02 0.04 0.09 0.18 0.29 0.49 0.79 1.04 1.12 1.04 0.96 1.11 1.39 1.45 1.29 1.05 0.79 0.69 0.66 0.63 0.60 0.61 0.54 0.46 0.42 0.39 0.37 0.38 0.43 0.46 0.42 0.38 0.38 0.37 0.35", "LAK, whole hole": "0.00 0.00 0.00 0.00 0.00 0.00 0.01 0.03 0.09 0.19 0.38 0.68 1.04 1.23 1.14 0.99 0.90 0.99 1.10 1.07 0.90 0.68 0.52 0.44 0.45 0.47 0.44 0.40 0.39 0.35 0.32 0.30 0.30 0.30 0.33 0.37 0.37 0.33 0.31 0.32 0.32"}, "peaks_in_eV_(and_Mb)": {"r²SCAN, whole hole": "534.6 (1.28), 537.2 (1.15), 545.7 (0.38)", "r²SCAN, half a hole": "535.0 (1.12), 537.3 (1.47), 545.4 (0.46)", "LAK, whole hole": "534.5 (1.23), 537.1 (1.10), 545.7 (0.38)"}, "edge_eV": {"r²SCAN, whole hole": 532.73, "r²SCAN, half a hole": 532.84, "LAK, whole hole": 532.68}, "mean_energy_eV": {"r²SCAN, whole hole": 538.52, "r²SCAN, half a hole": 538.94, "LAK, whole hole": 538.49}}, "absorption_with_the_defect": {"cross-section_in_Mb_at_every_0.5_eV_from_528_eV": {"r²SCAN, whole hole": "0.00 0.00 0.00 0.00 0.00 0.00 0.01 0.05 0.12 0.21 0.39 0.67 0.91 1.01 0.97 0.89 0.93 1.04 1.09 1.07 0.98 0.75 0.55 0.49 0.49 0.51 0.52 0.50 0.44 0.39 0.37 0.36 0.36 0.35 0.34 0.33 0.31 0.30 0.32 0.35 0.35", "r²SCAN, half a hole": "0.00 0.00 0.00 0.00 0.00 0.01 0.03 0.07 0.12 0.20 0.33 0.50 0.69 0.86 0.87 0.82 0.89 1.10 1.27 1.36 1.32 1.05 0.81 0.70 0.67 0.68 0.72 0.68 0.57 0.50 0.47 0.45 0.43 0.44 0.42 0.39 0.36 0.36 0.39 0.40 0.38", "LAK, whole hole": "0.00 0.00 0.00 0.00 0.00 0.00 0.02 0.06 0.12 0.22 0.42 0.69 0.88 0.97 0.94 0.85 0.92 1.05 1.07 1.04 0.94 0.71 0.53 0.47 0.47 0.50 0.51 0.48 0.42 0.37 0.35 0.35 0.34 0.33 0.32 0.31 0.30 0.30 0.32 0.35 0.35"}, "peaks_in_eV_(and_Mb)": {"r²SCAN, whole hole": "534.6 (1.01), 537.0 (1.09), 541.0 (0.52)", "r²SCAN, half a hole": "534.7 (0.88), 537.6 (1.37), 541.0 (0.72)", "LAK, whole hole": "534.6 (0.98), 536.8 (1.08), 540.9 (0.51)"}, "edge_eV": {"r²SCAN, whole hole": 532.64, "r²SCAN, half a hole": 532.7, "LAK, whole hole": 532.58}, "mean_energy_eV": {"r²SCAN, whole hole": 538.67, "r²SCAN, half a hole": 539.12, "LAK, whole hole": 538.62}}, "change_from_the_perfect_film_eV": {"edge": {"r²SCAN, whole hole": -0.1, "r²SCAN, half a hole": -0.14, "LAK, whole hole": -0.1}, "mean energy": {"r²SCAN, whole hole": 0.15, "r²SCAN, half a hole": 0.18, "LAK, whole hole": 0.13}}, "run_times": ["r²SCAN ground state, with core levels and field gradients, in VASP, 2 runs (167 to 168 atoms): 677 to 809 s each on 16 vCPUs (AMD EPYC, Intel Xeon).", "r²SCAN single point with a core hole, and its absorption at that density, in VASP, 2 runs (167 to 168 atoms): 2,110 to 2,170 s each on 16 vCPUs (AMD EPYC, Intel Xeon).", "r²SCAN single point with half a core hole, and its absorption at that density, in VASP, 2 runs (167 to 168 atoms): 1,614 to 2,643 s each on 16 vCPUs (AMD EPYC, Intel Xeon).", "LAK single point with a core hole, and its absorption at that density, in VASP, 2 runs (167 to 168 atoms): 1,654 to 2,313 s each on 16 vCPUs (AMD EPYC).", "LAK ground state, with core levels and field gradients, in VASP, 2 runs (167 to 168 atoms): 563 to 573 s each on 16 vCPUs (AMD EPYC, Intel Xeon)."]}